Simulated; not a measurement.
{"formula": "PbCO3", "space_group": "Pnma", "property": "point defect", "of": {"defect": "interstitial O"}, "method": {"name": "DD-RSH-CAM supercell at one k-point, with the atoms held where r²SCAN left them after a search in PBEsol, and corrected for its size", "program": "VASP 6.6.1, with our DFT code for the band gap and the permittivities, and pydefect 0.10.1 for the correction"}, "notes": ["Charges from +2 to −2 were calculated, in a supercell of 80 atoms whose images lie 10.5 Å apart. There, at one mean-value k-point, away from Γ, VASP relaxed 16 defect structures with PBEsol, and then, with r²SCAN, the best at each charge that the defect held. A relaxation stops, often at its first step in the second functional, once it is predicted to gain under 4 meV more in the first or 8 meV in the second, and that gain is counted. One that runs out of steps may have up to 50 meV left. The size correction (after Kumagai and Oba) uses a static permittivity of 20 to 34 by axis.", "Only its likeliest places were calculated, so a lower one may have been missed. Only the nearest neighbours are listed, so longer bonds may be left out.", "The remaining notes are on the crystal's structure and ground state.", "The gap in r²SCAN is typically 20 to 30% too narrow, by our tests.", "With spin–orbit coupling a gap in r²SCAN is usually too narrow, so it needn't be nearer the real one than the gap without."], "caution": "Some of these results are doubtful; see the notes after them.", "values": {"host_band_gap_eV": 5.91, "stable_charges": [2, 0, -2], "further_charges_may_be_stable": true, "transition_levels": [{"charges": "+2/0", "above_valence_band_eV": 1.65, "below_conduction_band_eV": 4.26}, {"charges": "0/-2", "above_valence_band_eV": 2.7, "below_conduction_band_eV": 3.21}]}, "structure": {"cell": {"a": 6.094, "b": 5.189, "c": 8.529}, "sites": [["Pb", "4c", 0.2459, 0.25, 0.0831], ["C", "4c", 0.0886, 0.25, 0.7397], ["O", "4c", 0.097, 0.25, 0.5888], ["O", "8d", 0.0906, 0.0351, 0.8155]], "relaxed_in": "r²SCAN", "starting_structure": "a calculated one from the Materials Project"}, "ground_state": {"method": "r²SCAN", "program": "our DFT code", "energy_above_hull_meV_per_atom": 0, "magnetic_order": "none"}, "notes_on_the_results": {"notes": ["VASP then ran DD-RSH-CAM on five of the defect's structures and on the perfect cell, with the atoms held. Those are the states that were stable in r²SCAN or might become so, and the hybrid hasn't tested any other charge. The valence-band top is the perfect cell's highest level, moved by r²SCAN's step from its k-point to the true top, and the gap of 5.9 eV is DD-RSH-CAM's by our DFT code. These values leave out spin–orbit coupling, which narrows the ground state's gap by 0.27 eV. DD-RSH-CAM's share of exact exchange falls from 100% at short range to 26% at long range, which is the inverse of the crystal's electronic permittivity, and is half way between at 0.4 Å.", "As the Fermi level rises through the gap, the defect's charge goes from +2 to 0, then −2. (+2/0) lies 1.65 eV above the valence-band top and 4.26 eV below the conduction-band bottom. It takes more than one electron at once (negative U), and there the charge +1 lies 0.22 eV higher. (0/−2) lies 2.70 eV above the valence-band top and 3.21 eV below the conduction-band bottom. It takes more than one electron at once, but there the charge −1 lies 0.05 eV higher, so near that a negative U isn't shown.", "Counting from the valence-band top, the study from r²SCAN's energies, in HSE06's gap of 4.6 eV, has (+2/+1) at 0.89 eV; (+1/0) at 0.90 eV; (0/−2) at 1.71 eV. That puts (+2/+1) 3.74 eV, (+1/0) 3.73 eV and (0/−2) 2.92 eV below HSE06's conduction-band bottom.", "At a charge of −2, it has 3 Pb at 2.26 to 2.32 Å and 2 O at 2.74 Å, and one O atom has moved 1.5 Å away from it. At a charge of 0, it has 1 C at 1.35 Å and 1 O at 1.45 Å, and one O atom has moved 0.8 Å away from it. At a charge of +2, it has 1 C at 1.38 Å and 1 O at 1.43 Å, and 3 O atoms have moved 0.7 to 0.9 Å off their sites.", "At a charge of +1, DD-RSH-CAM leaves a force of 2.1 eV/Å, net of any in the perfect cell, on an atom of a localised state that misses being stable by 0.22 eV, so that state might gain up to some tenths of an eV by relaxing.", "In the study in r²SCAN, the last hole at a charge of +2 is bound hardly more deeply, if at all, than one that traps itself in the perfect crystal, which gains 0.83 eV with its self-interaction avoided. So it may belong or pass to the host, and that charge may not be stable. In our tests on nine oxides of Zn, Cd or main-group metals, DD-RSH-CAM's gap was always wider than the measured one, by 0.7 eV on average. So this gap may be too wide, and levels may lie nearer one edge or both than is given.", "The remaining notes are on the crystal's structure and ground state.", "The crystal's relaxation began in space group P2_1/c with 20 atoms in the primitive cell, and ended within 0.03 Å of the higher symmetry of space group Pnma."], "on_the_method": {"known_error": "This sort of defect wasn't checked systematically, but donors' levels deeper than 0.1 eV were 0.4 eV from measured ones on average, and anion vacancies' 0.2 eV."}}, "run_times": {"this_property": ["Our DFT code, r²SCAN DFPT permittivity and Born charges with their ground state (20 atoms, 36 k-points, further k-points of its own for the field's response): 16 s on 16 vCPUs (Intel Xeon).", "Our DFT code, RPA@r²SCAN dielectric matrix at one q-point with its ground state (20 atoms, 2 k-points, 1,125 empty bands, 150 eV screening cutoff): 30 s on 16 vCPUs (Intel Xeon).", "Our DFT code, DD-RSH-CAM single point (20 atoms, 24 k-points): 42 s on 16 vCPUs (Intel Xeon).", "Our DFT code, DD-RSH-CAM's screened stand-in single point with band energies (20 atoms, 24 k-points, bands at 1 k-point): 69 s on 16 vCPUs (Intel Xeon).", "Our DFT code, r²SCAN single point, 2 runs (20 atoms): 13 s (36 k-points) and 24 s (144 k-points) on 4 vCPUs (AMD EPYC).", "Our DFT code, HSE06 single point with band energies (20 atoms, 24 k-points, bands at 1 k-point): 44 s on 16 vCPUs (AMD EPYC).", "Our DFT code, r²SCAN single point with band energies (20 atoms, 90 k-points, bands at 4 k-points): 19 s on 4 vCPUs (AMD EPYC).", "Our DFT code, r²SCAN DFPT Γ-point phonons, permittivity and Born charges with their ground state (20 atoms, 36 k-points, further k-points of its own for the field's response): 36 s on 16 vCPUs (AMD EPYC).", "pydefect, finite-size charge corrections, 21 runs: 2 to 3 s each on 4 vCPUs, summing to 44 s.", "Its runs, timed or not, include those on the perfect crystal, and the semilocal search for the defect's structures."]}}